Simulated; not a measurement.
{"formula": "La5Bi2O12", "space_group": "C2/m", "property": "electric field gradients and quadrupole couplings", "method": {"name": "r²SCAN", "program": "dft", "known_error": "In our tests on 74 crystals, 83 quadrupole couplings of various elements lay typically 10% from the measured ones, and within 25% four times in five, though small ones can be far off."}, "notes": ["The gradients are for atoms at rest. Vzz is the tensor's principal value of largest size. A coupling is the size of eQVzz/h, for the isotope's tabulated quadrupole moment Q (Stone, IAEA, INDC(NDS)-0833, 2021, and for Bi arXiv:2503.19488). A site's number counts its element's sites in the structure's order. The gradients are calculated with harder PAW data than usual, which can change the gradients at elements other than Bi by about a tenth.", "Spin–orbit coupling is left out, which can move the gradients at and beside Bi. In our tests it moved some heavy elements' by next to nothing, and Bi's in Bi₂Se₃ by over half."], "caution": "Some of these results are doubtful; see the notes after them.", "structure": {"cell": {"a": 13.191, "b": 6.405, "c": 7.855, "beta": 107.38}, "sites": [["La", "2a", 0, 0, 0], ["La", "4i", 0.2997, 0, 0.1352], ["La", "4i", 0.3033, 0, 0.6706], ["Bi", "4h", 0, 0.2451, 0.5], ["O", "4i", 0.001, 0, 0.6882], ["O", "4i", 0.4987, 0, 0.6871], ["O", "8j", 0.1552, 0.2475, 0.0755], ["O", "8j", 0.1676, 0.2694, 0.585]], "relaxed_in": "r²SCAN", "starting_structure": "a calculated one from the Alexandria database"}, "values": {"sites": {"La1": {"Vzz_1e21_V_per_m2": -10.6, "asymmetry": 0.97, "isotope": "139La", "quadrupole_coupling_size_MHz": 52.8, "highest_NQR_line_MHz": 10.2}, "La2": {"Vzz_1e21_V_per_m2": 6.15, "asymmetry": 0.4, "isotope": "139La", "quadrupole_coupling_size_MHz": 30.6, "highest_NQR_line_MHz": 6.46}, "La3": {"Vzz_1e21_V_per_m2": 6.07, "asymmetry": 0.45, "isotope": "139La", "quadrupole_coupling_size_MHz": 30.2, "highest_NQR_line_MHz": 6.34}, "Bi": {"Vzz_1e21_V_per_m2": -21.1, "asymmetry": 0.71, "Vzz_axis": "towards a neighbouring O", "isotope": "209Bi", "quadrupole_coupling_size_MHz": 215, "highest_NQR_line_MHz": 34.3}, "O1": {"Vzz_1e21_V_per_m2": -8.7, "asymmetry": 0.95, "isotope": "17O", "quadrupole_coupling_size_MHz": 5.38, "highest_NQR_line_MHz": 1.44}, "O2": {"Vzz_1e21_V_per_m2": 7.57, "asymmetry": 0.74, "isotope": "17O", "quadrupole_coupling_size_MHz": 4.69, "highest_NQR_line_MHz": 1.29}, "O3": {"Vzz_1e21_V_per_m2": -0.75, "asymmetry": 0.57, "isotope": "17O", "quadrupole_coupling_size_MHz": 0.464, "highest_NQR_line_MHz": 0.132}, "O4": {"Vzz_1e21_V_per_m2": 8.89, "asymmetry": 0.12, "isotope": "17O", "quadrupole_coupling_size_MHz": 5.5, "highest_NQR_line_MHz": 1.65}}}, "ground_state": {"method": "r²SCAN", "program": "dft", "energy_above_hull_meV_per_atom": 83, "magnetic_order": "none"}, "notes_on_the_results": {"notes": ["By Löwdin's projections, Bi's p orbital along the axis of Vzz holds 0.58 electrons, and the two across it 0.56 each on average. These counts move charge from anions to cations, so they compare only between sites with like neighbours, and to about 0.03 electron. In our tests an imbalance of under 0.2 electron followed the gradient poorly.", "At La1, La2, La3, O1, O2, O3 and O4, a coarser mesh of k-points may change the gradient by up to a quarter, or by 0.04 × 10²¹ V/m² where it is small.", "Where the asymmetry is near 1, Vzz's sign and axis say little.", "The remaining notes are on the crystal's structure and ground state.", "By the formula's charges, its Bi has a partly filled s shell, so in the real crystal those ions may split into two valences and open a gap. In our tests BaBiO₃, SrBiO₃ and BiO₂ were metals with one Bi site, but had gaps in lower forms with two."]}, "run_times": {"this_property": ["r²SCAN single point with electric field gradients, 2 runs (19 atoms, 800 eV cutoff): 55 s (300 k-points) and 1.7 min (600 k-points) on 16 vCPUs (AMD EPYC).", "r²SCAN single point (19 atoms, 300 k-points): 25 s on 16 vCPUs (AMD EPYC).", "Together these used 48 vCPU-minutes."]}}